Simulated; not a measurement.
{"material": "amorphous Al₂O₃", "nominal_atomic_percent": {"Al": 40.0, "O": 60.0}, "how_its_cells_were_made": "The learned potential PET-MAD-S 1.6 cooled 6 melts of about 100 atoms (starting temperature 3200 to 3400 K) at 70 to 75 K/ps, with its pressure corrected to DFT's, to 45% of their starting temperature, and then to 300 K in a few ps. VASP, in r²SCAN+rVV10 without spin, then relaxed each glass's atoms and volume at 0 K. Springs kept the hot anions from pairing. So fast a quench leaves more disorder than a real glass has, and the composition may really crystallise or unmix.", "cell": "Number 2 of 6. One cell's values scatter about the glass's.", "atoms_in_the_cell": {"Al": 40, "O": 60}, "structure": {"method": "A learned potential's quench, last relaxed in r²SCAN+rVV10 by our DFT code.", "cubic_cell_side_angstrom": 10.342, "positions_angstrom": {"Al": [[6.43, 0.81, 2.11], [4.45, 5.05, 3.71], [6.58, 9.25, 9.67], [8.54, 8.82, 1.64], [3.54, 6.69, 7.3], [1.75, 8.61, 1.39], [6.75, 0.63, 5.37], [3.42, 0.46, 5.59], [9.01, 1.03, 3.36], [9.03, 2.83, 6.07], [5.8, 6.28, 9.36], [7.05, 3.73, 7.95], [9.52, 3.43, 1.55], [1.17, 8.93, 6.75], [8.41, 8.82, 6.74], [10.3, 8.53, 4.19], [1.27, 4.59, 6.57], [4.66, 1.51, 8.68], [8.91, 6.02, 5.74], [3.31, 0.69, 2.64], [5.58, 8.23, 5.41], [6.17, 5.39, 6.2], [1.63, 1.78, 7.19], [1.23, 2.49, 4.26], [2.29, 6.67, 4.65], [7.8, 0.99, 8.37], [6.96, 6.62, 3.32], [4.31, 8.67, 3.3], [0.05, 9.79, 9.65], [2.47, 1.15, 10.17], [3.52, 8.65, 9.32], [3.72, 4.42, 9.76], [9.97, 2.29, 9.02], [8.58, 5.94, 0.69], [4.7, 2.8, 6.22], [6.23, 4.01, 1.42], [2.35, 3.5, 1.87], [0.21, 6.15, 3.02], [9.07, 7.52, 8.95], [0.83, 4.88, 9.82]], "O": [[7.54, 3.9, 6.23], [7.11, 9.74, 1.04], [0.82, 3.09, 2.66], [1.46, 5.39, 3.88], [2.78, 9.3, 2.63], [7.89, 4.33, 0.99], [5.08, 6.89, 6.4], [1.85, 3.09, 5.82], [7.24, 6.2, 5.04], [8.75, 7.1, 7.13], [6.01, 5.2, 2.85], [0.2, 8.7, 8.25], [9.38, 9.64, 3.03], [8.83, 1.89, 1.91], [3.53, 1.68, 7.09], [9.76, 9.28, 5.75], [4.17, 9.24, 5.07], [4.93, 10.33, 2.63], [5.96, 8.03, 3.66], [3.68, 2.66, 9.6], [9.25, 0.71, 9.36], [8.15, 2.75, 8.78], [1.31, 1.46, 8.92], [5.32, 4.9, 0.17], [4.05, 5.79, 8.67], [1.32, 10.09, 0.47], [2.83, 8.25, 7.69], [6.53, 5.38, 7.96], [7.88, 1.26, 6.57], [5.15, 1.34, 5.33], [3.62, 3.81, 2.95], [0.01, 3.38, 10.32], [7.89, 9.14, 8.41], [2.44, 5.89, 6.23], [4.89, 4.38, 5.41], [0.69, 7.77, 2.53], [7.49, 6.88, 9.87], [5.57, 2.83, 7.75], [5.92, 2.34, 1.56], [2.71, 7.79, 0.23], [9.92, 5.22, 1.77], [3.81, 6.78, 3.76], [9.94, 4.63, 5.98], [9.47, 8.55, 0.19], [9.83, 2.0, 4.63], [7.3, 0.8, 3.73], [6.18, 0.56, 8.96], [10.23, 2.37, 7.27], [2.59, 1.25, 4.15], [8.07, 7.13, 2.07], [9.87, 6.07, 9.68], [1.8, 0.18, 6.4], [2.31, 4.65, 0.51], [1.49, 8.14, 5.13], [9.54, 6.88, 4.33], [3.7, 0.08, 9.43], [2.72, 1.77, 1.44], [6.87, 9.26, 5.92], [1.52, 4.5, 8.28], [5.26, 8.09, 9.38]]}}, "density": {"method": "The volume that VASP's r²SCAN+rVV10 gave after the learned potential's quench.", "known_error": "It was 4% from the measured density (root mean square) in 45 oxide glasses and dense films.", "g_per_cm3": 3.06}, "thermal_conductivity": {"method": "Calculated by the harmonic theory of Allen and Feldman, in r²SCAN+rVV10 without spin, by our plane-wave PAW DFT code. That relaxed the cell's atoms again at its volume, to 0.003 eV/Å, and found its force constants by perturbation theory, at 500 eV and Γ. They were interpolated to 4×4×4 wavevectors, with the long-ranged forces of the Born charges. A mode's diffusivity sums its couplings to the others by the heat flux, and we gave that sum's delta function a Gaussian's standard deviation of 1.5 meV, which is four spacings of the lower half of the modes. The modes have Bose–Einstein statistics, and the structure is frozen at every temperature. Anharmonicity, the long free paths of sound waves, any electrons' heat and a film's interfaces are left out.", "known_error": "It usually reads low, and it failed its check on films. For about 55 bulk oxide glasses at room temperature, it gave a median 0.8 of the measured value, and 0.65 to 1.1 for eight in ten. About a quarter of those were measured as diffusivities, which we multiplied by our own heat capacities. For 19 oxide and nitride films the median was 0.8 too, but that range was 0.5 to 1.6, and it predicted the changes between one laboratory's films no better than assuming none. In–Zn and In–Ga–Zn oxides read 0.45 to 0.75, and no oxide of Hf or Zr could be checked. Other temperatures are nearly unchecked, and the cold values can be much lower still, as Si₃N₄'s was at 100 K.", "at_300_k_w_per_m_k": 1.52, "along_x_y_and_z_at_300_k_w_per_m_k": [1.53, 1.54, 1.49], "by_temperature_w_per_m_k": {"100 K": 0.595, "150 K": 0.934, "200 K": 1.19, "250 K": 1.38, "300 K": 1.52, "400 K": 1.7, "500 K": 1.81, "600 K": 1.87}}, "dielectric_response": {"method": "Perturbation theory in r²SCAN+rVV10 by our DFT code, on a shifted 2×2×2 mesh, with the ions' part from the harmonic modes at Γ. One soft mode can dominate that part in a cell.", "known_error": "These weren't themselves checked against measurements. In 356 oxide cells both constants were a median 2% above those of a method in VASP, whose static constant erred by about 25% against measured oxides. That one was 1.6 to 1.8 times too high for five of nine films with much La or Zr, and only 0.4 to 0.6 of the four highest measured constants, those of Nb₂O₅, SrTa₂O₆, LaLuO₃ and a bismuth borate.", "electronic_dielectric_constant": 2.77, "static_dielectric_constant": 9.07, "mean_born_charges_e": {"Al": 2.73, "O": -1.82}}, "run_times": ["r²SCAN+rVV10 relaxation, perturbation theory with a field and Allen–Feldman sums in our DFT code (100 atoms): 297 s on 16 vCPUs (AMD EPYC)."]}